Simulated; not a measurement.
{"formula": "V", "space_group": "Im-3m", "property": "magnetic order and moments", "units": {"net spin moment": "μB per formula unit", "spin moment of V": "μB"}, "notes": ["An atom's calculated moment is the spin within a sphere whose radius is about 0.4 of its shortest bond. That isn't what is measured: in an ionic crystal it leaves out part of the ion's spin, a tenth in one test. So no difference from a measured moment is worked out.", "The measured volume is a single paper's, mostly at room temperature, and other papers' can differ from it by 1 or 2%.", "A ground state's magnetic order is among collinear orders.", "A ground state's net spin moment is of the spins alone.", "A ground state's spin moment of V is of the spin within an atomic sphere.", "A hybrid's magnetic order is among a few collinear orders from r²SCAN's search.", "The starting structure is a measured one from the Crystallography Open Database, with 1 atom in the primitive cell.", "Each ground state has the lowest of a few collinear magnetic orders, which needn't be the real crystal's.", "A method without structure_from relaxed the crystal itself. Its time sums all of its runs on this crystal, with any search of magnetic orders. A method with structure_from starts from that ground state, whose runs its time leaves out, and so does one with relaxed_again_from, which then relaxes the crystal by its own method. Runs on elements and free atoms, which many crystals share, are mostly left out too. Machines differ, so like runs' times can differ severalfold. K-points are counted before symmetry."], "calculated": {"the local density approximation": [{"method": "LDA", "program": "our DFT code", "values": {"magnetic order": "none", "net spin moment": 0.0, "spin moment of V": 0.0}, "volume_above_measured_percent": -9.6, "vCPU_hours": 0.019, "longest_run": "Our DFT code, LDA relaxation (1 atom, 26×26×26 k-mesh, 4 steps): 4 s on 4 vCPUs (AMD EPYC)"}], "GGAs": [{"method": "AM05", "program": "VASP 6.6.1", "values": {"magnetic order": "none", "net spin moment": 0.0, "spin moment of V": 0.0}, "volume_above_measured_percent": -6.6}, {"method": "BLYP", "program": "our DFT code", "values": {"magnetic order": "none", "net spin moment": 0.0, "spin moment of V": 0.0}, "volume_above_measured_percent": -0.1, "vCPU_hours": 0.017, "longest_run": "Our DFT code, BLYP single point (2 atoms, 2,048 k-points, spin-polarised, light settings): 4 s on 4 vCPUs (AMD EPYC)"}, {"method": "PBE", "program": "our DFT code", "values": {"magnetic order": "none", "net spin moment": 0.0, "spin moment of V": 0.0}, "volume_above_measured_percent": -2.9, "vCPU_hours": 0.029, "longest_run": "Our DFT code, PBE relaxation (1 atom, 19×19×19 k-mesh, spin-polarised, 4 steps): 9 s on 4 vCPUs (AMD EPYC)"}, {"method": "PBEsol", "program": "our DFT code", "values": {"magnetic order": "none", "net spin moment": 0.0, "spin moment of V": 0.0}, "volume_above_measured_percent": -6.5, "vCPU_hours": 0.032, "longest_run": "Our DFT code, PBEsol relaxation (1 atom, 19×19×19 k-mesh, spin-polarised, 4 steps): 9 s on 4 vCPUs (AMD EPYC)"}, {"method": "revPBE", "program": "our DFT code", "values": {"magnetic order": "none", "net spin moment": 0.0, "spin moment of V": 0.0}, "volume_above_measured_percent": -1.2, "vCPU_hours": 0.038, "longest_run": "Our DFT code, revPBE relaxation (1 atom, 19×19×19 k-mesh, spin-polarised, 4 steps): 9 s on 4 vCPUs (AMD EPYC)"}, {"method": "RPBE", "program": "our DFT code", "values": {"magnetic order": "none", "net spin moment": 0.0, "spin moment of V": 0.0}, "volume_above_measured_percent": -0.5, "vCPU_hours": 0.032, "longest_run": "Our DFT code, RPBE relaxation (1 atom, 19×19×19 k-mesh, spin-polarised, 4 steps): 8 s on 4 vCPUs (AMD EPYC)"}], "GGAs with dispersion forces": [{"method": "BEEF-vdW", "program": "VASP 6.6.1", "values": {"magnetic order": "none", "net spin moment": 0.0, "spin moment of V": 0.0}, "volume_above_measured_percent": -2.5}, {"method": "optB86b-vdW", "program": "VASP 6.6.1", "values": {"magnetic order": "none", "net spin moment": 0.0, "spin moment of V": 0.0}, "volume_above_measured_percent": -5.2}, {"method": "optB88-vdW", "program": "VASP 6.6.1", "values": {"magnetic order": "none", "net spin moment": 0.0, "spin moment of V": 0.0}, "volume_above_measured_percent": -4.1}, {"method": "PBE+D3", "program": "our DFT code", "values": {"magnetic order": "none", "net spin moment": 0.0, "spin moment of V": 0.0}, "volume_above_measured_percent": -7.3, "vCPU_hours": 0.026, "longest_run": "Our DFT code, PBE+D3 relaxation (1 atom, 19×19×19 k-mesh, spin-polarised, 4 steps): 6 s on 4 vCPUs (AMD EPYC)"}, {"method": "rev-vdW-DF2", "program": "VASP 6.6.1", "values": {"magnetic order": "none", "net spin moment": 0.0, "spin moment of V": 0.0}, "volume_above_measured_percent": -5.0}, {"method": "revPBE+D3", "program": "our DFT code", "values": {"magnetic order": "none", "net spin moment": 0.0, "spin moment of V": 0.0}, "volume_above_measured_percent": -9.6, "vCPU_hours": 0.03, "longest_run": "Our DFT code, revPBE+D3 relaxation (1 atom, 19×19×19 k-mesh, spin-polarised, 6 steps): 8 s on 4 vCPUs (AMD EPYC)"}, {"method": "rVV10", "program": "VASP 6.6.1", "values": {"magnetic order": "none", "net spin moment": 0.0, "spin moment of V": 0.0}, "volume_above_measured_percent": -1.8}, {"method": "vdW-DF-cx", "program": "VASP 6.6.1", "values": {"magnetic order": "none", "net spin moment": 0.0, "spin moment of V": 0.0}, "volume_above_measured_percent": -6.2}, {"method": "vdW-DF2", "program": "VASP 6.6.1", "values": {"magnetic order": "none", "net spin moment": 0.0, "spin moment of V": 0.0}, "volume_above_measured_percent": 1.7}, {"method": "vdW-DF3-opt2", "program": "VASP 6.6.1", "values": {"magnetic order": "none", "net spin moment": 0.0, "spin moment of V": 0.0}, "volume_above_measured_percent": -5.4}], "meta-GGAs": [{"method": "LAK", "program": "VASP 6.6.1", "qualified_as": {"net spin moment": "in its own antiferromagnetic order"}, "values": {"magnetic order": "antiferromagnetic", "net spin moment": 0.0, "spin moment of V": 1.23}, "volume_above_measured_percent": 5.0}, {"method": "MS2", "program": "VASP 6.6.1", "values": {"magnetic order": "none", "net spin moment": 0.0, "spin moment of V": 0.0}, "volume_above_measured_percent": -4.8}, {"method": "OFR2", "program": "VASP 6.6.1", "values": {"magnetic order": "none", "net spin moment": 0.0, "spin moment of V": 0.0}, "volume_above_measured_percent": -5.3}, {"method": "revTPSS", "program": "VASP 6.6.1", "values": {"magnetic order": "none", "net spin moment": 0.0, "spin moment of V": 0.0}, "volume_above_measured_percent": -5.4}, {"method": "r²SCAN", "program": "our DFT code", "values": {"magnetic order": "none", "net spin moment": 0.0, "spin moment of V": 0.0}, "volume_above_measured_percent": -4.3, "vCPU_hours": 0.14, "longest_run": "Our DFT code, r²SCAN relaxation (1 atom, 26×26×26 k-mesh, spin-polarised, 4 steps): 57 s on 4 vCPUs (Intel Xeon)"}, {"method": "r²SCAN", "program": "VASP 6.6.1", "values": {"magnetic order": "none", "net spin moment": 0.0, "spin moment of V": 0.0}, "volume_above_measured_percent": -4.3}, {"method": "r²SCAN+D3", "program": "our DFT code", "values": {"magnetic order": "none", "net spin moment": 0.0, "spin moment of V": 0.0}, "volume_above_measured_percent": -6.2, "vCPU_hours": 0.086, "longest_run": "Our DFT code, r²SCAN+D3 relaxation (1 atom, 26×26×26 k-mesh, spin-polarised, 3 steps): 21 s on 4 vCPUs (AMD EPYC)"}, {"method": "r²SCAN+D4", "program": "our DFT code", "values": {"magnetic order": "none", "net spin moment": 0.0, "spin moment of V": 0.0}, "volume_above_measured_percent": -4.8, "vCPU_hours": 0.099, "longest_run": "Our DFT code, r²SCAN+D4 relaxation (1 atom, 19×19×19 k-mesh, spin-polarised, 4 steps): 15 s on 4 vCPUs (AMD EPYC)"}, {"method": "r²SCAN+rVV10", "program": "our DFT code", "values": {"magnetic order": "none", "net spin moment": 0.0, "spin moment of V": 0.0}, "volume_above_measured_percent": -5.0, "vCPU_hours": 0.12, "longest_run": "Our DFT code, r²SCAN+rVV10 relaxation (1 atom, 26×26×26 k-mesh, spin-polarised, 4 steps): 32 s on 4 vCPUs (AMD EPYC)"}, {"method": "SCAN", "program": "VASP 6.6.1", "qualified_as": {"magnetic order": "undecided"}, "values": {"magnetic order": "ferromagnetic", "net spin moment": 0.22, "spin moment of V": 0.18}, "volume_above_measured_percent": -5.1}], "hybrid functionals": [{"method": "HSE06", "program": "our DFT code", "qualified_as": {"magnetic order": "its energy against the other sort of order wasn't established"}, "values": {"magnetic order": "ferromagnetic", "net spin moment": 0.72, "spin moment of V": 0.59}, "volume_above_measured_percent": -4.2, "vCPU_hours": 2.3, "longest_run": "Our DFT code, HSE06 relaxation (1 atom, 15×15×15 k-mesh, spin-polarised, 3 steps): 5.2 min on 16 vCPUs (AMD EPYC)"}, {"method": "HSE06+D3", "program": "our DFT code", "qualified_as": {"magnetic order": "its energy against the other sort of order wasn't established"}, "values": {"magnetic order": "ferromagnetic", "net spin moment": 0.66, "spin moment of V": 0.53}, "volume_above_measured_percent": -9.9, "vCPU_hours": 3.2, "longest_run": "Our DFT code, HSE06+D3 single point (1 atom, 15×15×15 k-mesh, spin-polarised): 4.7 min on 16 vCPUs (Intel Xeon)"}, {"method": "HSEsol", "program": "our DFT code", "qualified_as": {"magnetic order": "its energy against the other sort of order wasn't established"}, "values": {"magnetic order": "ferromagnetic", "net spin moment": 0.68, "spin moment of V": 0.55}, "volume_above_measured_percent": -7.0, "vCPU_hours": 2.9, "longest_run": "Our DFT code, HSEsol relaxation (1 atom, 15×15×15 k-mesh, spin-polarised, 4 steps): 4.2 min on 16 vCPUs (Intel Xeon)"}, {"method": "PBE0", "program": "our DFT code", "qualified_as": {"magnetic order": "its energy against the other sort of order wasn't established"}, "values": {"magnetic order": "ferromagnetic", "net spin moment": 0.72, "spin moment of V": 0.59}, "volume_above_measured_percent": -4.4, "vCPU_hours": 1.6, "longest_run": "Our DFT code, PBE0 relaxation (1 atom, 15×15×15 k-mesh, spin-polarised, 3 steps): 2.2 min on 16 vCPUs (AMD EPYC)"}, {"method": "r²SCAN0", "program": "our DFT code", "qualified_as": {"magnetic order": "its energy against the other sort of order wasn't established"}, "values": {"magnetic order": "ferromagnetic", "net spin moment": 1.03, "spin moment of V": 0.89}, "volume_above_measured_percent": -0.8, "vCPU_hours": 2.6, "longest_run": "Our DFT code, r²SCAN0 relaxation (1 atom, 15×15×15 k-mesh, spin-polarised, 4 steps): 6.1 min on 16 vCPUs (Intel Xeon)"}, {"method": "r²SCANh", "program": "our DFT code", "qualified_as": {"magnetic order": "its energy against the other sort of order wasn't established"}, "values": {"magnetic order": "ferromagnetic", "net spin moment": 0.71, "spin moment of V": 0.58}, "volume_above_measured_percent": -3.6, "vCPU_hours": 1.6, "longest_run": "Our DFT code, r²SCANh relaxation (1 atom, 15×15×15 k-mesh, spin-polarised, 3 steps): 2.0 min on 16 vCPUs (AMD EPYC)"}]}, "without_a_value": [{"methods": ["PBE+U in our DFT code"], "why": "Our set-up doesn't run it: PBE+U's Hubbard U and elements' energies were fitted to oxides, and don't hold in an alloy."}, {"methods": ["B3LYP in our DFT code"], "why": "It gave no result. The electrons did not reach self-consistency."}]}